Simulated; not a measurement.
{"formula": "Sr8Fe2Ru2O13", "space_group": "C2/m", "property": "effective masses", "method": {"name": "r²SCAN+U without spin–orbit coupling or phonons, as the bare bands' conductivity masses, averaged over each edge's carriers at 300 K", "program": "The DFT code and BoltzTraP2 26.3.1"}, "notes": ["A carrier's mass is the harmonic mean over directions.", "The distance to the next band is the least at one k-point, among the states within 0.1 eV of the edge.", "The moments are held in their order, which a real crystal may have lost at 300 K. Another order, even of nearly the same energy, can halve or double a heavy mass.", "Values are capped at 50 mₑ. A heavier mass is only rough, and the interpolation's noise can make it far too light.", "These masses can depend strongly on the U, and with the same U two codes differed by a quarter in one of our tests. Real carriers in such a crystal may hop as small polarons, which are left out.", "Coordinates of k are in the reciprocal axes of the conventional cell.", "The remaining notes are on the crystal's structure and ground state.", "r²SCAN+U can choose the wrong magnetic order, or give one to a crystal that really has none."], "caution": "Some of these results are doubtful; see the notes after them.", "values": {"electron_mass_mₑ": 9.4, "electron_masses_by_direction_mₑ": {"at 13° from c": 4.3, "at 13° from the normal to the bc plane": 12, "along b": "over 50"}, "electron_density_of_states_mass_mₑ": 13, "effective_density_of_conduction_states_at_300_K_per_cm3": 1.2e+21, "conduction_bottom_at": "near k = (0.33, 0, −0.17)", "distance_to_the_next_conduction_band_of_its_spin_eV": 0.13, "hole_mass_mₑ": "over 50", "hole_masses_by_direction_mₑ": {"at 8° from c": 37, "along b": "over 50", "at 8° from the normal to the bc plane": "over 50"}, "hole_density_of_states_mass_mₑ": 16, "effective_density_of_valence_states_at_300_K_per_cm3": 1.5e+21, "valence_top_at": "zone-boundary point k = (1, 0, −0.5)", "distance_to_the_next_valence_band_of_its_spin_eV": 0.52}, "structure": {"cell": {"a": 11.691, "b": 12.908, "c": 5.385, "beta": 114.85}, "sites": [["Sr", "8j", 0.1229, 0.347, 0.8687], ["Sr", "8j", 0.1262, 0.1456, 0.3725], ["Fe", "4i", 0.1243, 0, 0.8734], ["Ru", "4i", 0.3766, 0, 0.6308], ["O", "2a", 0, 0, 0], ["O", "2b", 0, 0.5, 0], ["O", "2c", 0, 0, 0.5], ["O", "4i", 0.2669, 0, 0.2491], ["O", "8j", 0.1235, 0.337, 0.3702], ["O", "8j", 0.1369, 0.1556, 0.8636]], "relaxed_in": "r²SCAN+U (U = 2.5 eV on Fe)", "starting_structure": "a calculated one from the Alexandria database"}, "ground_state": {"method": "r²SCAN+U", "program": "dft", "energy_above_hull_meV_per_atom": 73, "magnetic_order": "antiferromagnetic"}, "notes_on_the_results": {"notes": ["Electrons, whose edge lies at a point near k = (0.33, 0, −0.17): 4.33 mₑ at 13° from c, 12.2 at 13° from the normal to the bc plane and 200 along b, with a harmonic mean of 9.44. Their density-of-states mass, with all bands and valleys, is 12.9 mₑ. At the edge's own wavevector, the next band of its spin lies 0.28 eV higher. Among the states within 0.1 eV of the edge, that vertical distance falls to about 0.13 eV.", "Holes, whose edge lies at the zone-boundary point k = (1, 0, −0.5): 37.3 mₑ at 8° from c, 57 along b and 160 at 8° from the normal to the bc plane, with a harmonic mean of 59. Their density-of-states mass, with all bands and valleys, is 15.5 mₑ. At the edge's own wavevector, the next band of its spin lies 0.62 eV lower. Among the states within 0.1 eV of the edge, that vertical distance falls to about 0.52 eV.", "HSE06 puts the conduction bottom near k = (0.5, 0, 0), so the electrons' masses may differ from these.", "The gap of these bands, 0.89 eV, is well under HSE06's, 2.13, but HSE06 can overstate the gaps of such compounds, so either may be the nearer.", "The remaining notes are on the crystal's structure and ground state.", "Against the structure on which the magnetic orders were first compared, the lowest one's relaxation strains the crystal by up to 2.1% and shifts atoms by up to 0.06 Å.", "The crystal has moments on Ru, which has no U, and in our tests on such compounds the gap in r²SCAN+U was typically a third of HSE06's.", "The ground state leaves out spin–orbit coupling, which is strong on Ru, and can change or remove the moments, and with them the order and any gap."], "on_the_method": {"known_error": "We have no test on magnets or on bands as narrow as its electrons' and holes', whose masses depend strongly on the functional and the U, and whose real carriers often hop as small polarons."}}, "run_times": {"this_property": ["r²SCAN+U single point with band energies, 6 runs (25 atoms, 105 k-points, spin-polarised): from 40 s (bands at 1 k-point) to 4.7 min (bands at 320 k-points) on 16 vCPUs (AMD EPYC), summing to 15 min.", "BoltzTraP2, band interpolation and Boltzmann transport (25 atoms, 8 bands, 344 irreducible k-points): 5 s on 4 vCPUs (AMD EPYC).", "Together these used 3.9 vCPU-hours."]}}